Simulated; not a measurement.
{"formula": "Na2CaMgBi2", "space_group": "Pmc2_1", "property": "band gap", "method": {"name": "HSE06, without phonons or spin–orbit coupling, but for the values that name the coupling", "program": "dft", "known_error": "In our tests on 56 compounds of Tl, Pb or Bi, HSE06 without spin–orbit coupling missed the measured gap by 0.5 eV on average, and was usually too wide."}, "notes": ["The change that spin–orbit coupling makes to the gap is from HSE06 made self-consistent with it.", "The gap with the coupling is the one to compare with measurement.", "In our tests on 16 gaps under 4 eV, HSE06 with the coupling was 0.2 eV narrower than measured on average, and it can be 1 eV narrower in an ionic crystal.", "The remaining notes are on the crystal's structure and ground state.", "The ground state's two gaps alone don't show whether spin–orbit coupling has inverted the bands."], "caution": "Some of these results are doubtful; see the notes after them.", "values": {"band_gap_eV": 0.57, "gap_type": "direct", "valence_top_at": "Γ", "conduction_bottom_at": "Γ", "least_direct_gap_eV": 0.57, "band_gap_with_spin_orbit_eV": 0.05, "least_direct_gap_with_spin_orbit_eV": 0.05}, "structure": {"cell": {"a": 4.781, "b": 9.22, "c": 7.907}, "sites": [["Na", "2a", 0, 0.1682, 0], ["Na", "2b", 0.5, 0.0806, 0.3183], ["Ca", "2a", 0, 0.4437, 0.3647], ["Mg", "2b", 0.5, 0.3126, 0.7042], ["Bi", "2a", 0, 0.159, 0.6007], ["Bi", "2b", 0.5, 0.381, 0.0794]], "relaxed_in": "r²SCAN+rVV10", "starting_structure": "a calculated one, made by putting other elements into a structure from the Materials Project or the Crystallography Open Database and relaxing it with the learned potential PET-OMat"}, "ground_state": {"method": "r²SCAN+rVV10", "program": "dft", "energy_above_hull_meV_per_atom": 0, "band_gap_eV": 0.61, "band_gap_with_spin_orbit_eV": 0.17, "magnetic_order": "none"}, "notes_on_the_results": {"notes": ["In so narrow a gap the coupling may have inverted the bands, which this calculation doesn't check."]}, "run_times": {"this_property": ["HSE06 single point with band energies, 3 runs (12 atoms, bands at 2 k-points): from 8 s (18 k-points) to 16 s (54 k-points) on 16 vCPUs (AMD EPYC), summing to 39 s.", "HSE06+SOC single point (12 atoms, 45 k-points): 86 s on 16 vCPUs (AMD EPYC).", "HSE06+SOC single point with band energies, 3 runs (12 atoms, 45 k-points, bands at 7 k-points): 3.6 to 4.5 min each on 32 vCPUs (Intel Xeon), summing to 13 min.", "Together these used 7.3 vCPU-hours."]}}